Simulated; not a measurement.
{"formula": "Sc2VAl3", "space_group": "R-3m", "property": "magnetic ground state among collinear orders", "method": {"name": "r²SCAN", "program": "dft", "known_error": "On metals of V to Ni other than oxides and halides in our tests, it told rightly whether a magnet has a net moment or is an antiferromagnet in 82 of 96, made strong magnets' net moments 14% too large on average, and gave moments to 13 of 22 that have no magnetic order. Its competing phases and elements may have used one too. Put on one zero, their energies agreed within 0.13 meV per atom in nine of ten, but about one magnetic run in fifty ended in another state."}, "notes": ["The moments are spins alone, and a site's is that within a sphere whose radius is about 0.4 of its atom's shortest bond.", "Plain r²SCAN's moments in the antiferromagnetic metals that we tested were about right where the measured ones are large, but 1 to 2 μB too high where those are about 2 μB or less. Plain r²SCAN also gives moments, small or large, to many metals that have no magnetic order."], "caution": "Some of these results are doubtful; see the notes after them.", "structure": {"cell": {"a": 5.385, "c": 13.026}, "sites": [["Sc", "6c", 0, 0, 0.3725], ["V", "3a", 0, 0, 0], ["Al", "9d", 0.5, 0, 0.5]], "relaxed_in": "r²SCAN", "starting_structure": "a calculated one from the Alexandria database"}, "values": {"magnetic_order": "antiferromagnetic", "kind_of_order_is_decided_in_this_method": true, "net_moment_μB_per_formula_unit": 0.0, "site_moments_μB": {"Sc": [0.09, -0.09], "V": [2.13, -2.13]}, "list_of_orders": [{"order": "the ground state's order (spins opposed in all of the V–V pairs at 5.32 Å)", "energy_meV_per_magnetic_atom": -161}, {"order": "spins opposed in 2/3 of the V–V pairs at 5.32 Å", "energy_meV_per_magnetic_atom": -61}, {"order": "spins opposed in 1/3 of the V–V pairs at 5.32 Å (1.7 μB on V)", "energy_meV_per_magnetic_atom": -3.2}, {"order": "parallel spins (1.3 μB on V)", "energy_meV_per_magnetic_atom": 0}]}, "ground_state": {"method": "r²SCAN", "program": "dft", "energy_above_hull_meV_per_atom": 0}, "notes_on_the_results": {"notes": ["By their coarse meshes of k-points, the list's energies can be several meV off.", "Spins are opposed in all of the V–V pairs at 5.34 Å and in none at 5.39 Å. The spins form alternating (001) layers, 4.3 Å apart.", "This is the lowest state found from six collinear starts. The list's distances and energies, per V, are from rougher runs with fewer k-points, on the structure relaxed from parallel spins. With the two compared states relaxed and with the full k-points, this state lies 164 meV per V below parallel spins. The list leaves out the state without moments, which lies at +174."]}}